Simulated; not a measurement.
{"material": "amorphous Ge₃₆Si₁₇Sb₁₆Te₃₁", "nominal_atomic_percent": {"Ge": 36.0, "Sb": 16.0, "Si": 17.0, "Te": 31.0}, "how_its_cells_were_made": "A learned potential (a NEP) cooled 6 melts of about 100 atoms (starting temperature 1200 K) at 0.7 K/ps, under 0.3 GPa, and another, PET-MAD, annealed them. VASP, in r²SCAN+rVV10 without spin, then relaxed each glass's atoms and volume at 0 K. The melts were cooled under a load, which was chosen to bring six trial glasses near their measured densities. So fast a quench leaves more disorder than a real glass has, and the composition may really crystallise or unmix.", "cell": "Number 3 of 6. One cell's values scatter about the glass's.", "atoms_in_the_cell": {"Ge": 36, "Sb": 16, "Si": 17, "Te": 31}, "structure": {"method": "A learned potential's quench, last relaxed in r²SCAN+rVV10 by our DFT code.", "cubic_cell_side_angstrom": 14.432, "positions_angstrom": {"Ge": [[13.58, 11.45, 11.86], [6.56, 12.41, 6.94], [6.44, 10.42, 10.36], [5.32, 10.94, 3.86], [12.39, 1.15, 0.14], [4.45, 13.32, 0.39], [8.97, 7.6, 10.05], [0.55, 12.83, 1.22], [2.43, 12.94, 9.65], [9.13, 9.66, 3.2], [6.93, 0.15, 5.67], [4.31, 5.6, 8.52], [13.21, 0.69, 3.77], [11.17, 9.19, 4.51], [8.47, 5.18, 9.84], [8.75, 14.27, 13.21], [10.99, 12.82, 5.74], [10.66, 2.3, 1.5], [6.63, 4.99, 8.28], [7.65, 5.78, 6.07], [13.29, 9.22, 3.19], [2.16, 9.27, 11.29], [11.15, 13.58, 13.71], [0.09, 8.24, 14.06], [13.24, 11.52, 2.33], [4.45, 8.94, 10.58], [10.0, 6.77, 7.21], [11.2, 7.0, 0.51], [7.91, 0.38, 10.72], [9.22, 14.02, 4.62], [12.69, 9.67, 13.22], [8.01, 10.41, 6.62], [1.62, 2.23, 1.58], [10.22, 4.75, 1.08], [8.29, 3.64, 11.78], [14.31, 6.46, 12.3]], "Sb": [[1.68, 6.01, 4.07], [8.96, 5.73, 3.25], [13.77, 5.1, 2.6], [12.02, 13.46, 11.2], [7.8, 4.4, 14.32], [10.79, 1.82, 4.13], [3.28, 14.09, 4.32], [11.28, 11.16, 0.55], [3.58, 2.32, 3.31], [4.22, 8.2, 7.97], [10.7, 10.41, 6.86], [7.12, 8.74, 8.44], [3.18, 4.14, 6.59], [11.92, 5.99, 11.15], [3.14, 10.19, 2.52], [11.54, 8.11, 9.21]], "Si": [[1.84, 9.86, 13.58], [6.37, 2.78, 7.46], [0.66, 4.34, 13.12], [8.31, 10.76, 11.86], [13.32, 7.44, 1.56], [3.24, 5.56, 10.66], [2.74, 12.78, 2.12], [8.99, 8.55, 12.27], [14.18, 14.36, 7.2], [11.18, 7.91, 12.71], [1.24, 4.48, 0.92], [14.24, 0.66, 1.56], [1.45, 7.07, 10.65], [9.27, 7.84, 1.66], [12.94, 12.79, 4.37], [7.14, 9.5, 4.55], [0.89, 12.03, 13.41]], "Te": [[0.66, 0.55, 9.43], [0.63, 10.78, 9.75], [6.57, 3.45, 5.0], [12.92, 3.05, 12.82], [5.82, 13.43, 3.05], [5.84, 12.77, 9.44], [0.69, 7.4, 8.26], [2.55, 13.6, 12.35], [2.5, 3.38, 11.64], [8.21, 1.53, 0.86], [4.08, 1.76, 7.9], [9.09, 12.29, 2.6], [6.08, 2.32, 11.51], [4.22, 9.99, 14.34], [7.51, 11.9, 13.91], [0.46, 1.7, 5.51], [3.11, 6.06, 1.57], [0.47, 4.72, 7.46], [4.96, 6.8, 12.04], [4.28, 11.32, 6.22], [8.21, 1.12, 7.88], [0.29, 12.13, 6.08], [5.81, 7.37, 4.69], [0.78, 8.58, 4.84], [10.29, 4.3, 8.14], [11.38, 6.56, 4.89], [10.2, 2.0, 11.2], [9.74, 12.07, 10.18], [7.52, 7.68, 14.22], [4.02, 1.7, 0.54], [11.7, 0.12, 7.57]]}}, "density": {"method": "The volume that VASP's r²SCAN+rVV10 gave after the learned potential's quench.", "known_error": "It was about 4% under the measured density in 32 chalcogenide glasses and films.", "g_per_cm3": 4.97}, "thermal_conductivity": {"method": "Calculated by the harmonic theory of Allen and Feldman, in r²SCAN+rVV10 without spin, by our plane-wave PAW DFT code. That relaxed the cell's atoms again at its volume, to 0.003 eV/Å, and found its force constants by perturbation theory, at 300 eV and Γ. They were interpolated to 4×4×4 wavevectors, with the long-ranged forces of the Born charges. A mode's diffusivity sums its couplings to the others by the heat flux, and we gave that sum's delta function a Gaussian's standard deviation of 0.43 meV, which is four spacings of the lower half of the modes. The modes have Bose–Einstein statistics, and the structure is frozen at every temperature. Anharmonicity, the long free paths of sound waves, any electrons' heat and a film's interfaces are left out.", "known_error": "It usually reads low, and it failed its check on changes. For about 35 chalcogenide glasses and films at room temperature, it gave a median of about 0.75 of the measured value, and 0.6 to 1.15 for eight in ten. Most bulk selenides read about 0.7, as did Ge₂Sb₂Te₅, the best-measured film, while one laboratory's films and two Te-rich glasses mostly read high. It followed the changes among bulk Ge–Ga–Se glasses, but among like tellurides it did worse than assuming none. Other temperatures are unchecked, and many such glasses soften or crystallise below 600 K.", "at_300_k_w_per_m_k": 0.16, "along_x_y_and_z_at_300_k_w_per_m_k": [0.149, 0.167, 0.164], "by_temperature_w_per_m_k": {"100 K": 0.144, "150 K": 0.153, "200 K": 0.157, "250 K": 0.159, "300 K": 0.16, "400 K": 0.161, "500 K": 0.162, "600 K": 0.162}}, "dielectric_response": {"method": "Perturbation theory in r²SCAN+rVV10 by our DFT code, on one shifted k-point, with the ions' part from the harmonic modes at Γ. One soft mode can dominate that part in a cell.", "known_error": "These weren't checked against measurements, and defect levels in a quenched cell's gap can inflate them. In 99 chalcogenide cells the electronic constant was a median 6% above that of a method in VASP, and the static one 9%. In this cell, the program warned that the k-points may be too few for this response.", "electronic_dielectric_constant": 17.8, "static_dielectric_constant": 25.0, "mean_born_charges_e": {"Ge": 0.83, "Sb": 0.57, "Si": 0.81, "Te": -1.7}}, "run_times": ["r²SCAN+rVV10 relaxation, perturbation theory with a field and Allen–Feldman sums in our DFT code (100 atoms): 855 s on 16 vCPUs (AMD EPYC)."]}